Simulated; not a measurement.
{"formula": "C18H16CoN14O2", "space_group": "P-1", "property": "magnetic ground state among collinear orders", "method": {"name": "r²SCAN+rVV10", "program": "dft", "known_error": "On insulators without a U in our tests, it told rightly whether a magnet has a net moment or is an antiferromagnet in 124 of 135, missed measured ordered moments by 0.4 μB on average, and gave an order to 9 of 22 that really have none. Its competing phases and elements may have used any of our builds. Put on one zero, their energies agreed within 0.13 meV per atom in nine of ten, but about one magnetic run in fifty ended in another state."}, "notes": ["The moments are spins alone, and a site's is that within a sphere whose radius is about 0.4 of its atom's shortest bond.", "Without a U, the gap in r²SCAN+rVV10 of a compound with moments on an open d shell can be several times too narrow."], "caution": "Some of these results are doubtful; see the notes after them.", "structure": {"cell": {"a": 5.679, "b": 7.476, "c": 11.624, "alpha": 90.5, "beta": 90.03, "gamma": 87.96}, "sites": [["Co", "1a", 0, 0, 0], ["C", "2i", 0.0116, 0.141, 0.7539], ["C", "2i", 0.0162, 0.6575, 0.664], ["C", "2i", 0.076, 0.2022, 0.5452], ["C", "2i", 0.1447, 0.7163, 0.4721], ["C", "2i", 0.1895, 0.6442, 0.5797], ["C", "2i", 0.1962, 0.2558, 0.3628], ["C", "2i", 0.2405, 0.6257, 0.9643], ["C", "2i", 0.339, 0.0343, 0.681], ["C", "2i", 0.4108, 0.4359, 0.8342], ["O", "2i", 0.2698, 0.1475, 0.0768], ["N", "2i", 0.1301, 0.058, 0.8353], ["N", "2i", 0.1366, 0.1286, 0.6541], ["N", "2i", 0.1975, 0.766, 1.0059], ["N", "2i", 0.2437, 0.1859, 0.4661], ["N", "2i", 0.2822, 0.4646, 0.9262], ["N", "2i", 0.3379, 0.9898, 0.7895], ["N", "2i", 0.4777, 0.6037, 0.247], ["H", "2i", 0.042, 0.6024, 0.749], ["H", "2i", 0.157, 0.7884, 0.2355], ["H", "2i", 0.2752, 0.7051, 0.4043], ["H", "2i", 0.3073, 0.2496, 0.0297], ["H", "2i", 0.3348, 0.2429, 0.2988], ["H", "2i", 0.3575, 0.577, 0.5979], ["H", "2i", 0.4161, 0.0981, 0.1111], ["H", "2i", 0.4744, 0.0016, 0.6182]], "relaxed_in": "r²SCAN+rVV10", "starting_structure": "a measured one from the Crystallography Open Database"}, "values": {"magnetic_order": "ferromagnetic", "kind_of_order_is_decided_in_this_method": false, "net_moment_μB_per_formula_unit": 3.0, "magnetisation_T": 0.071, "site_moments_μB": {"Co": 2.57}, "list_of_orders": [{"order": "spins opposed in all of the Co–Co pairs at 5.68 Å, none at 7.48 Å and all at 11.62 Å", "energy_meV_per_magnetic_atom": -0.1}, {"order": "spins opposed in all of the Co–Co pairs at 5.68 Å, none at 7.48 Å and none at 11.62 Å", "energy_meV_per_magnetic_atom": -0.1}, {"order": "spins opposed in none of the Co–Co pairs at 5.68 Å, all at 7.48 Å and none at 11.62 Å", "energy_meV_per_magnetic_atom": -0.1}, {"order": "spins opposed in none of the Co–Co pairs at 5.68 Å, all at 7.48 Å and all at 11.62 Å", "energy_meV_per_magnetic_atom": 0.0}, {"order": "parallel spins", "energy_meV_per_magnetic_atom": 0}]}, "ground_state": {"method": "r²SCAN+rVV10", "program": "dft", "energy_above_hull_meV_per_atom": 248}, "notes_on_the_results": {"notes": ["By their coarse meshes of k-points, the list's energies can be several meV off.", "The lowest orders that were compared lie within 1 meV per magnetic atom of each other, so in this method the crystal would order only below about 10 K, if at all, unless other pairs of spins couple more strongly.", "Its volume ends 6% smaller than in the measured structure from which it began. The calculation leaves out thermal and zero-point expansion.", "The magnetic order is undecided, since the lowest states are too close to rank with confidence. One of them has opposed spins and no net moment, and the values are for another.", "No state is clearly lower than this one, of those found from nine collinear starts. The list's distances and energies, per Co, are from rougher runs with fewer k-points, on the structure relaxed from parallel spins. With the full k-points, and relaxed only where that promised a gain, the best other state lies 0.1 meV per Co lower. That is so slight that parallel spins are shown by convention. The list leaves out further states, from 0.0 up.", "Other spin states of Co were relaxed from the one that is given, of a net 3 μB per Co, with any net moment held. They kept its symmetry, so another distortion could lower them. The state of 1 μB lies 46 meV per Co higher."]}}